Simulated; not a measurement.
{"formula": "VRh2Ir", "space_group": "Cmcm", "property": "orbital make-up of the electronic states", "method": {"name": "r²SCAN, with Löwdin's projections of the states", "program": "our DFT code", "known_error": "In our tests on 61 crystals, our DFT code and VASP agreed within 0.05 eV on a centre and 1 point on a share nine times in ten, but another choice of orbitals often changes a share by 10 to 60% of itself, and typically moves a centre by 0.1 eV, or by 0.3 for an early metal's d and 0.7 for a metal's p."}, "notes": ["Our DFT code projects the states on free atoms' orbitals, made orthogonal by Löwdin's method, and our own script averages over energy, so counts and shares are approximate.", "A shell's centre is the mean energy of the middle 80% of its filled states, over all its element's atoms, and its marks are the means around their 10% and 90% points. Its count includes its share of the bonds, so a formally empty shell has one too.", "Energies are from the Fermi level, and states are counted down to −12 eV, or −17 for V 3d. A shell may have gaps between its marks, so its centre is a mean and needn't be a level. Weight in a distant band can pull a mark far out, and the centre too.", "Densities of states are of both spins, and are converged to about 5%, except beside narrow peaks and in dips. Those at the Fermi level are averaged over about 0.1 eV, so beside a steep edge they take in its tail.", "The rest of the states lies in shells that aren't named, such as most elements' outer s, or in no orbital, as between the atoms. Most metals' empty p shells aren't projected on, so their neighbours' counts and shares take in part of that weight.", "These states are calculated without spin–orbit coupling, which would split Ir 5d."], "values": {"filled_shells": {"V 3d": {"electrons_per_atom": 3.8, "centre_eV": -2.33, "lower_mark_eV": -5.4, "upper_mark_eV": -0.5}, "Rh 4d": {"electrons_per_atom": 8.2, "centre_eV": -3.35, "lower_mark_eV": -5.8, "upper_mark_eV": -1.1}, "Ir 5d": {"electrons_per_atom": 7.8, "centre_eV": -3.62, "lower_mark_eV": -5.8, "upper_mark_eV": -1.1}}, "states_at_the_fermi_level_per_eV_per_atom": 0.48, "mean_states_per_eV_per_atom_in_ranges_from_the_fermi_level": {"−1.5 to 0 eV": 0.99, "−0.3 to 0 eV": 0.53, "0 to 0.3 eV": 0.52, "0 to 1.5 eV": 1.13}, "shares_at_the_fermi_level_percent": {"Rh 4d": 45, "Ir 5d": 24, "V 3d": 20, "the rest": 12}, "states_at_the_fermi_level_per_eV_per_atom_of_its_element": {"V 3d": 0.39, "Rh 4d": 0.43, "Ir 5d": 0.45}}, "structure": {"cell": {"a": 5.372, "b": 9.376, "c": 4.298}, "sites": [["V", "4c", 0, 0.169, 0.25], ["Rh", "8g", 0.2491, 0.9169, 0.25], ["Ir", "4c", 0, 0.6678, 0.25]], "relaxed_in": "r²SCAN", "starting_structure": "a calculated one from the Open Quantum Materials Database"}, "ground_state": {"method": "r²SCAN", "program": "our DFT code", "energy_above_hull_meV_per_atom": 0, "magnetic_order": "none"}, "notes_on_the_results": {"notes": ["Within 1.5 eV of the Fermi level the density of states, per eV and atom and averaged over about 0.1 eV, is highest (1.75) at +1.05 eV. Within 1.5 eV of the Fermi level it is lowest (0.48) at the Fermi level."]}, "run_times": {"this_property": ["Our DFT code, r²SCAN single point with density of states (8 atoms, 8×8×8 k-mesh, 2,940-point k-mesh for the density of states): 17 s on 16 vCPUs (AMD EPYC)."]}}